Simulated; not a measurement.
{"formula": "Li3NbO4", "space_group": "C2/m", "property": "orbital make-up of the electronic states", "method": {"name": "r²SCAN, with Löwdin's projections of the states", "program": "our DFT code", "known_error": "In our tests on 61 crystals, our DFT code and VASP agreed within 0.05 eV on a centre and 1 point on a share nine times in ten, but another choice of orbitals often changes a share by 10 to 60% of itself, and typically moves a centre by 0.1 eV, or by 0.3 for an early metal's d and 0.7 for a metal's p."}, "notes": ["Our DFT code projects the states on free atoms' orbitals, made orthogonal by Löwdin's method, and our own script averages over energy, so counts and shares are approximate.", "A shell's centre is the mean energy of the middle 80% of its filled states, over all its element's atoms, and its marks are the means around their 10% and 90% points. Its count includes its share of the bonds, so a formally empty shell has one too.", "What a shell has below the lowest energy that is counted, as in the 2s bands of N, O and F, is left out, so its count can be short.", "Energies are from the valence-band top, and states are counted down to −12 eV. A shell may have gaps between its marks, so its centre is a mean and needn't be a level. Weight in a distant band can pull a mark far out, and the centre too.", "The shares of the highest filled and the lowest empty state are means over any states that are degenerate with them. Those within 0.3 eV can differ, since a flatter band nearby can outweigh that state.", "The rest of the states lies in shells that aren't named, such as most elements' outer s, or in no orbital, as between the atoms. Most metals' empty p shells aren't projected on, so their neighbours' counts and shares take in part of that weight.", "The remaining notes are on the crystal's structure and ground state.", "The gap in r²SCAN is typically 20 to 30% too narrow, by our tests."], "structure": {"cell": {"a": 9.81, "b": 3.047, "c": 5.094, "beta": 102.53}, "sites": [["Li", "2a", 0, 0, 0], ["Li", "4i", 0.2489, 0, 0.7881], ["Nb", "2d", 0, 0.5, 0.5], ["O", "4i", 0.1124, 0, 0.3901], ["O", "4i", 0.3801, 0, 0.145]], "relaxed_in": "r²SCAN", "starting_structure": "a calculated one from the Open Quantum Materials Database"}, "values": {"filled_shells": {"Nb 4d": {"electrons_per_atom": 2.6, "centre_eV": -3.71, "lower_mark_eV": -4.7, "upper_mark_eV": -1.8}, "O 2p": {"electrons_per_atom": 5.1, "centre_eV": -2.0, "lower_mark_eV": -4.2, "upper_mark_eV": -0.4}}, "shares_within_0.3_eV_of_the_valence_band_top_percent": {"O 2p": 97, "Nb 4d": 1, "the rest": 2}, "shares_within_0.3_eV_of_the_conduction_band_bottom_percent": {"Nb 4d": 68, "O 2p": 24, "the rest": 7}, "shares_of_the_highest_filled_state_percent": {"O 2p": 99, "the rest": 1}, "shares_of_the_lowest_empty_state_percent": {"Nb 4d": 70, "O 2p": 22, "the rest": 8}}, "ground_state": {"method": "r²SCAN", "program": "our DFT code", "energy_above_hull_meV_per_atom": 62, "magnetic_order": "none"}, "notes_on_the_results": {"notes": ["The remaining notes are on the crystal's structure and ground state.", "The crystal lies 62 meV per atom above another structure of this formula, a measured one (COD 2009724) in space group I-43m."]}, "run_times": {"this_property": ["Our DFT code, r²SCAN single point with density of states (8 atoms, 405 k-points, 3,971-point k-mesh for the density of states): 16 s on 16 vCPUs (AMD EPYC)."]}}